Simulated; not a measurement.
{"formula": "Sr2TaVO6", "space_group": "I4/m", "property": "lattice thermal conductivity", "of": {"temperature_K": 300}, "method": {"name": "the phonons' Boltzmann equation with three-phonon, four-phonon and isotope scattering but none by spins, and wave-like tunnelling between branches, on forces from r²SCAN+U", "program": "The DFT code, phono3py 4.13 and FourPhonon 1.3, with our own scripts for the force constants", "known_error": "Our test against measurement left out runs that failed such a check."}, "notes": ["Ta and V are ordered here on sites with like surroundings, over which a real sample may mix them at random. The conductivity is the ordered model's. Scattering by disorder is left out, so the disordered alloy's may be several times lower, above all where it mixes unlike masses.", "The forces are those of the antiferromagnetic state that was calculated, at 0 K. Heat that the spins carry is left out, and so is their scattering of phonons. That scattering would lower the lattice's part, above all where the spins are disordered. In our test at 300 K, MnF₂, MnO and MnTe, and NiO and Fe₂O₃ with a U, came out at 0.7 to 1.4 times their measured conductivities, but Cr₂O₃ at 3.4 times.", "An element's sites are numbered in the order in which the structure lists them.", "Wavevectors q are in the reciprocal axes of the conventional cell.", "The values leave out spin–orbit coupling.", "The remaining notes are on the crystal's structure and ground state.", "In our tests on oxides, the gap in r²SCAN with a U missed measured ones by 0.5 eV on average, and was about as often too wide as too narrow.", "r²SCAN+U can choose the wrong magnetic order, or give one to a crystal that really has none.", "With a U, an order of the d orbitals can distort a crystal far more than it really does."], "caution": "Some of these results are doubtful; see the notes after them.", "structure": {"cell": {"a": 5.548, "c": 8.092}, "sites": [["Sr", "4d", 0, 0.5, 0.25], ["Ta", "2a", 0, 0, 0], ["V", "2b", 0, 0, 0.5], ["O", "4e", 0, 0, 0.2447], ["O", "8h", 0.2141, 0.286, 0]], "relaxed_in": "r²SCAN+U (U = 1 eV on V)", "starting_structure": "a calculated one from the Open Quantum Materials Database"}, "values": {"conductivity_W_per_m_K": null}, "ground_state": {"method": "r²SCAN+U", "program": "dft", "energy_above_hull_meV_per_atom": 0, "magnetic_order": "antiferromagnetic"}, "notes_on_the_results": {"notes": ["Those differ slightly, which adds to the error of any difference between the runs, and can by itself fail a check.", "The conductivity isn't settled, since the fitted force constants miss the cubic forces by 37.1%, where the limit is 25%. That is a failure of the fit, which in a magnet or a metal can come of the electrons changing their state as the atoms move.", "The solution itself came to 5.05 W/(m K), as a mean over directions. That and the figures below may be far off, and count as no values. The force constants were fitted to the forces in 64 randomly displaced supercells, with Born charges found by perturbation theory with PBEsol+U, on the crystal as relaxed in that, with a U of 2.4 eV on V.", "By direction, the solution came to 4.91 W/(m K) in the plane of a and b, and 5.34 along c.", "The heat capacity is 2.67 MJ/(m³ K). In displacements as large as classical thermal motion's, the cubic forces are 15% of the harmonic ones. The strongest bonds set that figure, which says little of a loosely held atom. Over all the modes, most of which carry little heat, the phonons' widths are on average 2.5% of their frequencies. Four-phonon collisions make 10% of the scattering of those that carry the heat.", "Half of the heat is carried by phonons below 85 cm⁻¹, and nine tenths below 316, in a spectrum that reaches 833 and whose widest gap runs from 761 to 803. Half is carried by free paths of over 11 nm, in modes that hold 1.9% of the heat capacity. Half is carried by phonons that are faster than 2.9 km/s, and half by those that live longer than 4.5 ps. These medians follow whichever modes still carry the heat, so more scattering can raise them.", "By frequency, in steps of 50 cm⁻¹ from zero, the shares of the heat are 26, 31, 11, 11, 4, 4, 4 and 3%, with 4% above 400. By branch, counted from the lowest at each wavevector, the first 6 carry 17, 19, 22, 4, 2 and 2%, and the other 24 together 35%.", "These are the 8 modes with the largest shares of the heat on this mesh of 810 wavevectors, each with its number of equivalent wavevectors, its frequency, speed and lifetime, and their joint share: branch 3 at q = (1/9, 0, 0), ×4, 44 cm⁻¹, 6.5 km/s, 21 ps, 5.2%; branch 3 at q = (1/9, 0, 1/5), ×8, 66 cm⁻¹, 5.9 km/s, 10 ps, 4.4%; branch 3 at q = (0, 0, 1/5), ×2, 47 cm⁻¹, 5.6 km/s, 28 ps, 3.5%; branch 2 at q = (1/9, 0, 0), ×4, 26 cm⁻¹, 3.8 km/s, 35 ps, 3.0%; branch 3 at q = (1/9, 1/9, 0), ×4, 62 cm⁻¹, 6.1 km/s, 13 ps, 2.5%; branch 2 at q = (1/9, 0, 1/5), ×8, 39 cm⁻¹, 3.4 km/s, 17 ps, 2.4%; branch 1 at q = (1/9, 0, 0), ×4, 21 cm⁻¹, 3.3 km/s, 28 ps, 1.8%; branch 2 at q = (0, 0, 1/5), ×2, 30 cm⁻¹, 3.5 km/s, 33 ps, 1.6%. The modes nearest Γ also stand for the longer waves that the mesh misses, so their shares, and those of the lowest frequencies, depend on the mesh.", "It would be 11% higher without four-phonon scattering, the same with one isotope of each element, and 2% lower by relaxation times, which treat every collision as resisting the flow. Tunnelling between modes gives 10% of it, or 0.48 W/(m K), which is left out of the shares of the heat above. Our own correction for the longest sound waves, which phono3py's mesh samples poorly, gives 11% of the conductivity. In grains of 100 nm, whose walls scatter every phonon, it is 4.03 W/(m K), or 80% as much. That includes 0.49 W/(m K) of tunnelling, which was calculated again with the walls' scattering added to the modes' widths. Of the heat in those grains, tunnelling aside, half is carried below 106 cm⁻¹ and nine tenths below 346, and the lowest three branches carry 47%. With tunnelling, the conductivity within such a grain is 3.98 W/(m K) along a, 3.98 along b and 4.14 along c. Tunnelling isn't calculated again for the mean values without four-phonon scattering and with one isotope of each element, but is held at 0.48 W/(m K).", "By the fitted force constants, the lowest optical mode at Γ is 64 cm⁻¹, with 94% of its kinetic energy on O (51% on O1 and 44% on O2); and the lowest mode of the waves that double the cell, at q = (1/2, 1/2, 0), is 66 cm⁻¹, with 65% of its kinetic energy on O (34% on O2 and 32% on O1) and 35% on Sr. A mode can be low because its atoms are heavy, so these shares needn't show which atom is held most loosely.", "A separate calculation of its harmonic spectrum, by frozen waves, found no imaginary mode at its own wavevectors.", "The remaining notes are on the crystal's structure and ground state.", "The crystal's relaxation began in space group C2/m with 10 atoms in the primitive cell, and ended within 0.03 Å of the higher symmetry of space group I4/m.", "Against the structure on which the magnetic orders were first compared, the lowest one's relaxation strains the crystal by up to 1.8% and shifts atoms by up to 0.21 Å."]}, "run_times": {"this_property": ["Drawing of randomly displaced supercells: 3 s on 4 vCPUs (AMD EPYC).", "r²SCAN+U single point, 61 runs (spin-polarised): from 77 s (60 atoms, 12 k-points) to 13 min (100 atoms, 12 k-points) on 16 vCPUs (AMD EPYC), summing to 3.6 h.", "r²SCAN+U single point, with its SCF unconverged, 5 runs (spin-polarised): from 8.8 min (80 atoms, 2×2×2 k-mesh) to 16 min (100 atoms, 2×2×2 k-mesh) on 16 vCPUs (AMD EPYC), summing to 62 min.", "r²SCAN+U single point, 5 runs (spin-polarised): from 14 min (100 atoms, 6 k-points) to 39 min (100 atoms, 2×2×2 k-mesh) on 32 vCPUs, summing to 2.0 h.", "r²SCAN+U single point, 2 runs (60 atoms, spin-polarised): 8.5 min (6 k-points) and 17 min (12 k-points) on 16 vCPUs (AMD EPYC).", "PBEsol+U single point, 4 runs (20 atoms, spin-polarised): from 11 s (24 k-points, light settings) to 20 s (36 k-points) on 4 vCPUs (AMD EPYC), summing to 62 s.", "PBEsol+U single point (20 atoms, 192 k-points, spin-polarised): 24 s on 16 vCPUs (AMD EPYC).", "PBEsol+U search for the lowest filling of the orbitals, 2 runs (20 atoms, 12 k-points, spin-polarised, light settings): 8 to 48 s each on 4 vCPUs (AMD EPYC).", "PBEsol+U relaxation, 2 runs (20 atoms, spin-polarised): 23 s (150 k-points, 2 steps) and 49 s (72 k-points, 8 steps) on 16 vCPUs (AMD EPYC).", "PBEsol+U single point with band energies, 2 runs (20 atoms, 150 k-points, spin-polarised): 25 s (bands at 74 k-points) and 40 s (bands at 275 k-points) on 16 vCPUs (AMD EPYC).", "PBEsol+U DFPT permittivity and Born charges with their ground state (20 atoms, 150 k-points, further k-points of its own for the field's response, spin-polarised): 3.5 min on 16 vCPUs (AMD EPYC).", "phono3py and FourPhonon, phonon Boltzmann transport with three-phonon scattering and randomly sampled four-phonon processes, after a fit of force constants to given forces (10 atoms, 810 three-phonon q-points): 3.3 min on 16 vCPUs (AMD EPYC).", "Together these used 148 vCPU-hours."]}}